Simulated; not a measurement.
{"formula": "Sr2CdGe2OS6", "space_group": "P-42_1m", "property": "an insulator's quasiparticle gap, as photoemission measures it", "method": {"name": "G₀W₀, starting from the crystal as relaxed in r²SCAN", "program": "dft", "settings": {"start": "r²SCAN"}, "as_run": ["G₀W₀ from r²SCAN, by the DFT code, on the structure that r²SCAN relaxed in the DFT code, with the screening's full dependence on frequency and without spin–orbit coupling or phonons."], "by_quantity": ["band gap, least direct gap: G₀W₀ from r²SCAN"], "in_general": "One step of many-body perturbation theory corrects a starting functional's band edges for screened exchange and correlation. Excitons, phonons and spin–orbit coupling, which usually lower absorption edges, are left out. Started from r²SCAN it averaged 0.1 eV above 24 simple solids' measured gaps, and started from HSE06 0.3, scattering by 0.2. From r²SCAN, shallow filled d levels left gaps too narrow, by 1.4 eV in CuCl and 0.5 in ZnO, probably partly because our basis is incomplete. The DFT code calculates the quasiparticle levels. Our own scripts extrapolate them in plane waves and k-points, interpolate the corrections onto the crystal's denser bands, and for heavy atoms may estimate spin–orbit coupling from its effect in r²SCAN."}, "notes": ["G₀W₀ from r²SCAN, by the DFT code, on the structure that r²SCAN relaxed in the DFT code, with the screening's full dependence on frequency and without spin–orbit coupling or phonons."], "structure": {"cell": {"a": 9.665, "c": 6.24}, "sites": [["Sr", "4e", 0.1558, 0.6558, 0.4875], ["Cd", "2a", 0, 0, 0], ["Ge", "4e", 0.3762, 0.8762, 0.0951], ["O", "2c", 0, 0.5, 0.788], ["S", "4e", 0.3664, 0.8664, 0.7507], ["S", "8f", 0.0623, 0.1848, 0.7345]], "relaxed_in": "r²SCAN", "starting_structure": "a measured one from the Crystallography Open Database"}, "values": {"band_gap_by_G₀W₀_from_r²SCAN_in_eV": 4.33, "least_direct_gap_by_G₀W₀_from_r²SCAN_in_eV": 4.39, "excess_of_the_least_direct_gap_over_the_band_gap_by_G₀W₀_from_r²SCAN_in_eV": 0.06}, "notes_on_the_results": {"notes": ["Band gap by G₀W₀: 4.33 eV, indirect, from A to Γ. The least direct gap is 4.39 eV, at Γ. Other k-points, in another valley or along a flat band, lie so near an edge in energy that whether the gap is direct is too close to tell. Taken at face value, the valence band is 0.01 eV lower at Z than at A. In r²SCAN the valence-band top is at Z, where G₀W₀'s band is too near its own top to tell which is higher.", "In r²SCAN, G₀W₀'s two edge states lie 2.90 eV apart. With bare exact exchange in place of r²SCAN's exchange and correlation they would lie 10.1 eV apart, so screening takes back 5.8 eV. The quasiparticles' weights Z are 0.78 at the top and 0.81 at the bottom.", "Convergence: 8 k-points, with the screening and the empty bands cut off at 100 eV, give an unconverged 4.33 eV. Extrapolating the mesh, from 4 and 8 points, changes that by +0.01 eV. Extrapolating the basis, by runs with harder PAW files and cutoffs of up to 260 eV on a coarser mesh, and by a remainder that is fitted to higher cutoffs in small cells, changes it by −0.02 eV. The numerical error is about ±0.06 eV, mostly from the basis."], "on_the_method": {"caveats": ["The numerical error is about ±0.06 eV, mostly from the basis."], "uncertainty_of_the_calculation": {"band gap": "0.06 eV"}}}, "run_times": {"this_calculation": ["G₀W₀@r²SCAN quasiparticle energies with their ground state, 3 runs (24 atoms): from 33 s (2 k-points, 1,434 bands, 100 eV screening cutoff) to 1.7 min (4 k-points, 1,434 bands, 100 eV screening cutoff) on 4 vCPUs (AMD EPYC), summing to 3.8 min.", "G₀W₀@r²SCAN quasiparticle energies with their ground state, 2 runs (24 atoms): 69 s (2 k-points, 2,916 bands, 165 eV screening cutoff) and 79 s (8 k-points, 1,434 bands, 100 eV screening cutoff) on 16 vCPUs (AMD EPYC).", "G₀W₀@r²SCAN quasiparticle energies with their ground state (24 atoms, 2 k-points, 5,660 bands, 260 eV screening cutoff): 3.1 min on 60 vCPUs (AMD EPYC).", "r²SCAN single point with band energies (24 atoms, 16 k-points, bands at 2 k-points): 11 s on 4 vCPUs (AMD EPYC).", "r²SCAN+SOC single point with band energies (24 atoms, 16 k-points, with a search for the band edges over many further k-points): 32 s on 16 vCPUs (AMD EPYC).", "Together these used 4.1 vCPU-hours."]}}